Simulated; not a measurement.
{"formula": "AsTe", "space_group": "Fm-3m", "property": "pair of antisites", "of": {"defect": "As and Te on each other's sites", "charge": 0}, "method": {"name": "r²SCAN+rVV10 supercell, relaxed in a fixed cell", "program": "dft", "known_error": "It wasn't checked against measurement; in seven tests a larger cell changed it by up to 0.34 eV, and may change it by more where the two atoms aren't neighbours or leave their sites."}, "notes": ["Two nearby atoms of unlike elements, from among As and Te, were exchanged in a supercell of 54 atoms that repeats every 12.5 Å, and all atoms were relaxed in the fixed cell.", "The values leave out spin–orbit coupling.", "The remaining notes are on the crystal's structure and ground state.", "A real form can lie above another if it is made at high pressure or temperature. DFT can also misrank two forms, as r²SCAN puts rutile above anatase, and hcp Co above bcc."], "caution": "The crystal's structure or ground state is in some doubt; see the notes after the results.", "values": {"energy_to_exchange_two_nearby_atoms_eV": 0.15}, "structure": {"cell": {"a": 5.875}, "sites": [["As", "4a", 0, 0, 0], ["Te", "4b", 0.5, 0.5, 0.5]], "relaxed_in": "r²SCAN+rVV10", "starting_structure": "a calculated one from the Materials Project"}, "ground_state": {"method": "r²SCAN+rVV10", "program": "dft", "energy_above_hull_meV_per_atom": 125, "magnetic_order": "none"}, "notes_on_the_results": {"notes": ["The pair is As–Te (2.94 Å), whose exchange takes 0.15 eV.", "The mean distance to the atoms that were nearest to each site goes from 2.94 to 3.07 Å with Te on As's site (1 As and 5 Te, which end at 2.97 to 3.17 Å) and from 2.94 to 2.81 Å with As on Te's site (1 Te and 5 As, which end at 2.64 to 2.97 Å).", "A learned potential (PET-OMat) gave DFT its first guess, and found no other low minimum by pushing the atoms around this pair, leaving aside any in which it goes back.", "The remaining notes are on the crystal's structure and ground state.", "Another structure of this formula, one built by analogy with a form of SbTe, in space group P-3m1, whose strongest bonds, judged by their lengths, form layers, lies 88 meV per atom below the crystal."]}, "run_times": {"this_property": ["The learned potential PET-OMat, relaxations of a supercell with an antisite pair (54 atoms, 1 defect position): 34 s on 16 vCPUs (AMD EPYC).", "r²SCAN+rVV10 relaxation in a fixed cell, 2 runs (54 atoms, 16 k-points): 41 s (4 steps) and 41 s (3 steps) on 16 vCPUs (AMD EPYC).", "r²SCAN+rVV10 single point, 2 runs (2 atoms): 5 s (432 k-points) and 6 s (15×15×15 k-mesh) on 4 vCPUs (AMD EPYC).", "r²SCAN+rVV10 single point (54 atoms, 5×5×5 k-mesh): 1.7 min on 16 vCPUs (AMD EPYC).", "Together these used 59 vCPU-minutes.", "Its runs, timed or not, include those on the perfect crystal."]}}